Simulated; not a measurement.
{"formula": "ZnMn2Br6", "space_group": "C2/c", "property": "altermagnetism and spin splitting", "method": {"name": "r²SCAN+U+rVV10 (U = 1.7 eV on Mn)", "program": "dft", "known_error": "Its classing of a given order agreed with a second analysis for all 137 antiferromagnets in our tests, so it is as sure as the calculated order and structure."}, "notes": ["The remaining notes are on the crystal's structure and ground state.", "In our tests on five chlorides and bromides, the gap in r²SCAN with a U was up to 1.5 eV too narrow.", "r²SCAN+U+rVV10 can choose the wrong magnetic order, or give one to a crystal that really has none."], "caution": "Some of these results are doubtful; see the notes after them.", "values": {"is_altermagnet": false, "largest_spin_moment_within_a_sphere_μB": 4.48, "best_other_order_less_best_altermagnet_meV_per_magnetic_atom": -0.3}, "structure": {"cell": {"a": 15.673, "b": 12.014, "c": 6.591, "beta": 126.46}, "sites": [["Zn", "4e", 0, 0.1848, 0.25], ["Mn", "8f", 0.2324, 0.417, 0.4786], ["Br", "8f", 0.1307, 0.0809, 0.6356], ["Br", "8f", 0.121, 0.2471, 0.1602], ["Br", "8f", 0.132, 0.4169, 0.6721]], "relaxed_in": "r²SCAN+U+rVV10 (U = 1.7 eV on Mn)", "starting_structure": "a calculated one from the Alexandria database"}, "ground_state": {"method": "r²SCAN+U+rVV10", "program": "dft", "energy_above_hull_meV_per_atom": 68, "magnetic_order": "antiferromagnetic"}, "notes_on_the_results": {"notes": ["In the calculated order, spins are opposed in all of the Mn–Mn pairs at 3.85 Å and in all at 4.04 Å. The real crystal's pattern can be another.", "It isn't an altermagnet, since a translation takes one spin's atoms to the other's, which makes the two spins' bands the same at every k-point. Of the orders that were searched, the best altermagnet lies within 0.5 meV per Mn of it, which is too close to rank. That compares the best order of each sort on the structure and k-points of the search's rougher runs, and so leaves out what each gains by relaxing.", "The remaining notes are on the crystal's structure and ground state.", "The crystal's relaxation moved far from the starting structure."]}}